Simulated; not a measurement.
{"series": "Exchange of hydroxide, oxide or water for C₂H₄O₂, to give Mo(VI) with n × acetate, at a net charge of 0", "what_changes": "the number of ligands, n", "about": "These values are gathered from the members' own records, and the series may have further members that aren't given here. A pair of members is compared in the methods that have both. The methods disagree on it if two put it in opposite orders, each by more than any stated margin, and it's otherwise too close to tell if one is within that margin. Signs are counted likewise. A percentage is null where the mean size is within the margin. Agreement between methods doesn't show that they're right.", "quantities": [{"quantity": "log₁₀ K of exchange, with 12 outer waters", "methods_and_checks": ["Single points in def2-TZVPD and SMD water, with any CCSD(T) in a local approximation (DLPNO) and near its basis limit, on B3LYP-D4's structures and vibrations of the lowest forms that a learned potential proposed, at 25 °C. Any CCSD(T) has ωB97M-V's outer waters. All methods share their arrangements, which scatter by about 6 kJ/mol a solute, so small differences between members may be chance. We found too few measured constants of this sort to check it. As a rough guide, this is the check of our binding constants. Against 553 binding constants that were measured, or follow from measured constants, ωB97M-V's values with 12 outer waters were 2.5 powers of ten off on average (50% of their mean size), with a mean error of +1.8.", "The local approximation can err more for a metal's oxo ions than for other species. On seven such reactions it was within 0.04 eV of canonical CCSD(T) for four, and off by 1.0, 2.2 and 2.3 powers of ten for the rest, the last being for HMnO₄'s pKa with no outer waters, which it puts at −2.0 against the canonical −4.3 (about 50% off)."], "members": [{"member": "n = 1", "note": "[MoO₂(OH)₂(H₂O)] + C₂H₄O₂ ⇌ [MoO₂(C₂H₃O₂)(OH)(H₂O)₂].", "ωB97M-V": 3.8, "PBE0-D3(BJ)": 2.2, "r²SCAN-D4": 3.6, "CCSD(T)": 5.0}, {"member": "n = 2", "note": "[MoO₂(C₂H₃O₂)(OH)(H₂O)₂] + C₂H₄O₂ ⇌ [MoO₂(C₂H₃O₂)(C₂H₄O₂)(OH)(H₂O)] + H₂O.", "ωB97M-V": -1.8, "PBE0-D3(BJ)": -3.8, "r²SCAN-D4": -4.4, "CCSD(T)": -1.0}], "agreement": {"margin": 0.5, "all methods": {"on_each_member's_sign": {"agree": 2, "disagree": 0}, "on_each_pair's_order": {"agree": 1, "disagree": 0}}, "PBE0-D3(BJ) against ωB97M-V": {"on_each_member's_sign": {"agree": 2, "disagree": 0}, "on_each_pair's_order": {"agree": 1, "disagree": 0}, "mean_difference": -1.8, "mean_absolute_difference_as_percent_of_the_mean_size": 64.3, "mean_absolute_difference_in_changes_between_members_as_percent_of_their_mean_size": 7.1}, "r²SCAN-D4 against ωB97M-V": {"on_each_member's_sign": {"agree": 2, "disagree": 0}, "on_each_pair's_order": {"agree": 1, "disagree": 0}, "mean_difference": -1.4, "mean_absolute_difference_as_percent_of_the_mean_size": 50.0, "mean_absolute_difference_in_changes_between_members_as_percent_of_their_mean_size": 42.9}, "CCSD(T) against ωB97M-V": {"on_each_member's_sign": {"agree": 2, "disagree": 0}, "on_each_pair's_order": {"agree": 1, "disagree": 0}, "mean_difference": 1.0, "mean_absolute_difference_as_percent_of_the_mean_size": 35.7, "mean_absolute_difference_in_changes_between_members_as_percent_of_their_mean_size": 7.1}}}, {"quantity": "log₁₀ K of exchange, with no outer waters", "methods_and_checks": ["Single points in def2-TZVPD and SMD water, with any CCSD(T) in a local approximation (DLPNO) and near its basis limit, on B3LYP-D4's structures and vibrations of the lowest forms that a learned potential proposed, at 25 °C. Each species' form was chosen by ωB97M-V, allowing for outer waters, and so needn't be its lowest without them, or in another method. We found too few measured constants of this sort to check it. As a rough guide, this is the check of our binding constants. Against 553 binding constants that were measured, or follow from measured constants, ωB97M-V's values with no outer waters were 9.3 powers of ten off on average (185% of their mean size), with a mean error of +9.3.", "The local approximation can err more for a metal's oxo ions than for other species. On seven such reactions it was within 0.04 eV of canonical CCSD(T) for four, and off by 1.0, 2.2 and 2.3 powers of ten for the rest, the last being for HMnO₄'s pKa with no outer waters, which it puts at −2.0 against the canonical −4.3 (about 50% off)."], "members": [{"member": "n = 1", "note": "[MoO₂(OH)₂(H₂O)] + C₂H₄O₂ ⇌ [MoO₂(C₂H₃O₂)(OH)(H₂O)₂].", "ωB97M-V": -2.0, "PBE0-D3(BJ)": -2.2, "r²SCAN-D4": -1.1, "LC-ωPBE-D3(BJ)": -2.0, "CCSD(T)": -0.7}, {"member": "n = 2", "note": "[MoO₂(C₂H₃O₂)(OH)(H₂O)₂] + C₂H₄O₂ ⇌ [MoO₂(C₂H₃O₂)(C₂H₄O₂)(OH)(H₂O)] + H₂O.", "ωB97M-V": -1.1, "PBE0-D3(BJ)": -1.7, "r²SCAN-D4": -2.0, "LC-ωPBE-D3(BJ)": -1.1, "CCSD(T)": -0.4}], "agreement": {"margin": 0.5, "all methods": {"on_each_member's_sign": {"agree": 1, "disagree": 0, "too_close_to_tell": 1}, "on_each_pair's_order": {"agree": 0, "disagree": 1}}, "PBE0-D3(BJ) against ωB97M-V": {"on_each_member's_sign": {"agree": 2, "disagree": 0}, "on_each_pair's_order": {"agree": 0, "disagree": 0, "too_close_to_tell": 1}, "mean_difference": -0.4, "mean_absolute_difference_as_percent_of_the_mean_size": 25.8, "mean_absolute_difference_in_changes_between_members_as_percent_of_their_mean_size": 44.4}, "r²SCAN-D4 against ωB97M-V": {"on_each_member's_sign": {"agree": 2, "disagree": 0}, "on_each_pair's_order": {"agree": 0, "disagree": 1}, "mean_difference": 0.0, "mean_absolute_difference_as_percent_of_the_mean_size": 58.1, "mean_absolute_difference_in_changes_between_members_as_percent_of_their_mean_size": 200.0}, "LC-ωPBE-D3(BJ) against ωB97M-V": {"on_each_member's_sign": {"agree": 2, "disagree": 0}, "on_each_pair's_order": {"agree": 1, "disagree": 0}, "mean_difference": 0.0, "mean_absolute_difference_as_percent_of_the_mean_size": 0.0, "mean_absolute_difference_in_changes_between_members_as_percent_of_their_mean_size": 0.0}, "CCSD(T) against ωB97M-V": {"on_each_member's_sign": {"agree": 1, "disagree": 0, "too_close_to_tell": 1}, "on_each_pair's_order": {"agree": 0, "disagree": 0, "too_close_to_tell": 1}, "mean_difference": 1.0, "mean_absolute_difference_as_percent_of_the_mean_size": 64.5, "mean_absolute_difference_in_changes_between_members_as_percent_of_their_mean_size": 66.7}}}, {"quantity": "the product's shortest bond from the centre to that ligand, in Å", "methods_and_checks": ["B3LYP-D4 in C-PCM water, with no outer waters. Each species' form was chosen by ωB97M-V, allowing for outer waters, and so needn't be its lowest without them, or in another method."], "members": [{"member": "n = 1", "note": "In [MoO₂(C₂H₃O₂)(OH)(H₂O)₂].", "B3LYP-D4": 2.032}, {"member": "n = 2", "note": "In [MoO₂(C₂H₃O₂)(C₂H₄O₂)(OH)(H₂O)].", "B3LYP-D4": 2.007}]}]}